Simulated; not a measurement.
{"formula": "BaPdZn", "space_group": "P2_13", "property": "optical response and colour of a metal", "method": {"name": "r²SCAN", "program": "dft", "known_error": "In our tests on 21 metals, its reflectance near 633 nm missed the measured one by 4 percentage points in the median, but by 19 to 28 in copper, TiN and AuAl₂, and in an earlier test by 38 in VN."}, "notes": ["The spectrum is that of independent particles, without local fields or spin–orbit coupling. The free electrons' damping isn't calculated, but taken as 0.1 eV. The transitions between bands are smeared by 0.1 eV, and their lifetimes, which would smooth peaks and dips, are left out.", "A reflectance is a flat surface's at normal incidence, and the colour is that of its mirror reflection in daylight. They and ε are means over polarisations. The film is free-standing and has that mean ε, and the sunlight is AM1.5G. The sphere is far smaller than the wavelength, and a value for a range is a mean over photon energy. The dip is the lowest clear local minimum from 390 to 750 nm, and its place is only rough.", "The lowest plasmon is taken as the first energy at which ε₁ rises through zero with an ε₂ under 2, or under 5 if that zero is sharp. The strongest peak of energy loss can lie far higher. Over 8 eV ε₁ often grazes zero, so the plasmon can be many eV wide, and another zero could have counted. Its energy hasn't been tested against measurement."], "caution": "The crystal's structure or ground state is in some doubt; see the notes after the results.", "structure": {"cell": {"a": 6.88}, "sites": [["Ba", "4a", 0.0913, 0.0913, 0.0913], ["Pd", "4a", 0.8259, 0.8259, 0.8259], ["Zn", "4a", 0.4061, 0.4061, 0.4061]], "relaxed_in": "r²SCAN", "starting_structure": "a calculated one from the Alexandria database"}, "values": {"unscreened_plasma_energy_of_free_electrons_eV": 2.46, "lowest_plasmon_eV": 8.23, "interband_onset_eV": null, "reflectance_percent": {"450 nm": 48, "550 nm": 49, "633 nm": 55, "650 nm": 56}, "permittivity_at_633_nm": {"ε1": -4.4, "ε2": 14}, "dip_in_reflectance": {"wavelength_nm": 400, "reflectance_percent": 41}, "interband_ε2": {"0.5 eV": 80, "0.75 eV": 31, "1 eV": 14, "1.25 eV": 19, "1.5 eV": 18, "2 eV": 13, "3 eV": 7.3, "5 eV": 3.7}, "plasmonic_quality_−ε1/ε2_at_633_nm": 0.33, "colour_CIELAB": {"L*": 76, "a*": 5, "b*": 3, "C*": 5}, "sunlight_absorbed_by_an_opaque_piece_percent": 45, "daylight_through_a_10_nm_film_percent": 37, "absorption_of_a_small_sphere_in_water_um2_per_um3": {"400 to 700 nm": 26, "700 to 1350 nm": 7.8}, "mean_interband_ε2_from_800_to_2500_nm": 28}, "ground_state": {"method": "r²SCAN", "program": "dft", "energy_above_hull_meV_per_atom": 32, "magnetic_order": "none"}, "notes_on_the_results": {"notes": ["The mean ε₁ first rises through zero at 1.15 eV, but with an ε₂ of 17 that is too damped to count as a plasmon. The lowest zero that is sharp, or has little loss, is the plasmon at 8.23 eV.", "The mean ε₂ of the transitions between bands is already over 1 at 0.3 eV, the lowest energy that is looked at, so no onset is given. A clear window, in which it stays under 1 just above the plasmon, is looked for only where the plasmon lies under 5 eV.", "Between 0.5 and 5 eV, a small sphere of it in water absorbs with its most prominent peak at 4.32 eV, where its cross-section for each volume is 119 μm² per μm³ and ε is −2.4 + 3.5i. The sphere's plasmon needs ε₁ near −3.5 and a small ε₂.", "The remaining notes are on the crystal's structure and ground state.", "The crystal lies 32 meV per atom above another structure of this formula, one from OQMD in space group P6_3/mmc."]}, "run_times": {"this_property": ["r²SCAN single point with independent-particle optics (12 atoms, 250 k-points, 210 bands, k·p interpolation between the k-points): 3.6 min on 4 vCPUs (Intel Xeon)."]}}